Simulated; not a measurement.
{"subject": "Diffusion of Os along the coincidence interface of Rh(111) with O-terminated α-quartz SiO2(0001)", "series": ["Solutes and the host's own atoms diffusing along the coincidence interface of Rh(111) with O-terminated α-quartz SiO2(0001), in which the moving element changes", "Diffusion of Os along interfaces of Rh (fcc), in which the liner or cap changes"], "method": "Plane-wave PAW r²SCAN in our DFT code, at a cutoff of 540 eV, with no spin–orbit coupling, zero-point energy, tunnelling or entropy. The periodic cell has 160 sites and one defect, 9.7 Å from its images. Its size is fixed, as are the atoms at its second interface, 14.8 Å away through the Rh and 11.1 Å on the other side. The perfect crystal's cell has 108 sites, and meshes that are about as dense. A learned potential proposed the defect's forms and the hops between them, some of several atoms at once, from 4.5 Å into the Rh, where heights are negative, to 1.0 Å beyond the interface. The guest wasn't tried on the sites of the SiO2 or inside that, where it may lie lower. An optimiser of ours then relaxed on r²SCAN's forces the forms that might be lowest, and the forms and saddles of the lowest routes, aiming at 0.03 eV/Å, on 6 k-points and with a Gaussian smearing of 0.25 eV. Those runs had no spin. It passed by those of the host's hops that the potential, corrected by the case's DFT results, put about 0.3 eV or more under their route's top. For some lesser hop it found only a path that stays under the route's top, and no saddle. Hops in which atoms pass from site to site in a ring round the cell were left out. Each relaxed hop was traced from end to end, in steps that move no atom by more than about 1 Å, so a short one may have no points but its ends and its top. No frequencies were calculated. Each energy is a single point on 28 k-points, with a search for lower electronic states, extrapolated from a smearing of 0.15 eV. There the program solves a few k-points and interpolates to the rest, and the search's trials take a coarser mesh. The other methods are such single points on r²SCAN's deciding structures, on 28 k-points, scaled to their own volume of Rh: PBEsol (510 eV, lengths × 0.9943) and RPBE (510 eV, lengths × 1.0142). Lengths, charges and moments are r²SCAN's. A route is a chain of hops that carries Os on without end, at least partly along the named direction, and its migration barrier is its highest point over that defect's lowest form. A guest and its vacancy or extra atom travel together, within about half the cell's width, so routes on which they part are left out. Each activation energy counts from the lowest state in its own cell, so where the interface binds the mover it can have a higher one than the crystal and still carry more. An activation energy adds the cost of forming that defect from the lowest state of Os in the same cell, with the host's atoms taken from or given to the perfect crystal.", "known_errors": "In random cases without a gap, a second search, twice as hard and on another potential, changed the easiest direction's value by 0.03 eV on average (2% of the mean value), and by over 0.1 eV in 4 of 32, and the other direction's by 0.02 eV on average (1% of the mean value), and by over 0.1 eV in 3 of 32. In tests, mostly of metals' grain boundaries, a new search in a cell of about twice the area changed the easiest direction's value by 0.15 eV on average (8% of the mean value), and by over 0.1 eV in 7 of 12, and the other direction's by 0.13 eV on average (6% of the mean value), and by over 0.1 eV in 3 of 11. One ordered boundary or interface at 0 K isn't a real one, which is more disordered and has many routes.", "lab_check": "This sort missed its lab check, of activation energies along wires' interfaces. Differences between liners or caps were off by 0.39 eV, or 128% of their measured size. Real liners and caps are often amorphous, and ours are crystals.", "clean_interface": {"method": "r²SCAN", "surface_cells_of_wire_and_partner": [13, 4], "angle_between_their_shortest_lattice_vectors_deg": 13.9, "wire_strain_percent": 0, "partner_principal_strains_percent": [-1.5, -1.5], "wire_thickness_A": 14.8, "partner_thickness_A": 11.1, "wire_atoms_in_a_full_layer": 13, "wire_atoms_added_at_the_interface": 1, "wires_outer_layers": [{"atoms": 1, "spacing_from_the_partners_first_layer_A": -0.61}, {"atoms": 13, "spacing_from_the_partners_first_layer_A": 1.71}], "pairs_across_the_interface": {"Rh-O": {"shortest_A": 1.97, "within_2.5_A": {"pairs_per_nm2": 20.9, "mean_A": 2.13}}, "Rh-Si": {"shortest_A": 2.73, "within_3.04_A": {"pairs_per_nm2": 3.7, "mean_A": 2.9}}}, "work_of_parting_one_layer_within_the_wire_J_m2": 4.72, "found_by": "learned potentials' searches over translations and the number of the wire's atoms, with the lowest forms relaxed in r²SCAN. The orientation and termination were chosen, and the interface was kept sharp."}, "doubts": ["Some of these results are doubtful; see the notes after them."], "in_the_perfect_crystal": [{"defect": "Os on a site", "searched": {"PET-MAD": {"starts": 5, "forms": 1}, "r²SCAN": {"forms": 1}}, "forms": [{"form": "A", "Os": {"neighbours_A": {"Rh": [2.67, 2.67, 2.67, 2.67, 2.67, 2.67, 2.67, 2.67, 2.67, 2.67, 2.67, 2.67]}, "next_atom_beyond_those_A": 3.81, "Voronoi_volume_A3": 13.4, "from_the_nearest_Rh_site_A": 0.0, "Bader_charge_e": 0.19}, "over_the_lowest_form_eV": {"r²SCAN": 0.0}}], "lowest_form_over_the_lowest_state_of_Os_here_eV": {"r²SCAN": 0.0, "PBEsol": 0.0, "RPBE": 0.0}}, {"defect": "Os in place of Rh, with one Rh vacancy", "searched": {"PET-MAD": {"starts": 20, "forms": 6, "paths": 12}, "r²SCAN": {"forms": 6, "paths": 1}}, "forms": [{"form": "A", "Os": {"neighbours_A": {"Rh": [2.66, 2.66, 2.66, 2.66, 2.67, 2.67, 2.68, 2.68, 2.68, 2.68, 2.69, 2.69]}, "next_atom_beyond_those_A": 3.8, "Voronoi_volume_A3": 13.5, "from_the_nearest_Rh_site_A": 0.02, "Bader_charge_e": 0.2}, "emptiest_Rh_site_before_it_was_emptied": {"neighbours_A": {"Rh": [2.69, 2.69, 2.69, 2.69, 2.69, 2.69, 2.69, 2.69, 2.69, 2.69, 2.69, 2.69]}, "next_atom_beyond_those_A": 3.8, "Voronoi_volume_A3": 13.7}, "nearest_atom_to_that_site_now_A": 2.64, "Os_to_that_A": 5.35, "over_the_lowest_form_eV": {"r²SCAN": 0.0}}, {"form": "B", "Os": {"neighbours_A": {"Rh": [2.67, 2.67, 2.67, 2.67, 2.67, 2.67, 2.67, 2.67, 2.67, 2.67, 2.67, 2.67]}, "next_atom_beyond_those_A": 3.81, "Voronoi_volume_A3": 13.5, "from_the_nearest_Rh_site_A": 0.0, "Bader_charge_e": 0.19}, "emptiest_Rh_site_before_it_was_emptied": {"neighbours_A": {"Rh": [2.69, 2.69, 2.69, 2.69, 2.69, 2.69, 2.69, 2.69, 2.69, 2.69, 2.69, 2.69]}, "next_atom_beyond_those_A": 3.8, "Voronoi_volume_A3": 13.7}, "nearest_atom_to_that_site_now_A": 2.64, "Os_to_that_A": 7.11, "over_the_lowest_form_eV": {"r²SCAN": 0.01}}, {"form": "C", "Os": {"neighbours_A": {"Rh": [2.67, 2.67, 2.67, 2.67, 2.67, 2.67, 2.67, 2.67, 2.67, 2.67, 2.68, 2.68]}, "next_atom_beyond_those_A": 3.81, "Voronoi_volume_A3": 13.5, "from_the_nearest_Rh_site_A": 0.0, "Bader_charge_e": 0.18}, "emptiest_Rh_site_before_it_was_emptied": {"neighbours_A": {"Rh": [2.69, 2.69, 2.69, 2.69, 2.69, 2.69, 2.69, 2.69, 2.69, 2.69, 2.69, 2.69]}, "next_atom_beyond_those_A": 3.8, "Voronoi_volume_A3": 13.7}, "nearest_atom_to_that_site_now_A": 2.64, "Os_to_that_A": 6.01, "over_the_lowest_form_eV": {"r²SCAN": 0.04}}, {"form": "D", "Os": {"neighbours_A": {"Rh": [2.63, 2.63, 2.63, 2.63, 2.64, 2.66, 2.66, 2.67, 2.67, 2.67, 2.68]}, "next_atom_beyond_those_A": 3.78, "Voronoi_volume_A3": 14.1, "from_the_nearest_Rh_site_A": 0.0, "Bader_charge_e": 0.19}, "emptiest_Rh_site_before_it_was_emptied": {"neighbours_A": {"Rh": [2.69, 2.69, 2.69, 2.69, 2.69, 2.69, 2.69, 2.69, 2.69, 2.69, 2.69, 2.69]}, "next_atom_beyond_those_A": 3.8, "Voronoi_volume_A3": 13.7}, "nearest_atom_to_that_site_now_A": 2.61, "Os_to_that_A": 2.68, "over_the_lowest_form_eV": {"r²SCAN": 0.08}}], "lowest_form_over_the_lowest_state_of_Os_here_eV": {"r²SCAN": 1.78, "PBEsol": 2.02, "RPBE": 1.67}, "main_hops": [{"hop": 1, "between_forms": ["D", "D"], "atoms_that_move_A": [["Os", 2.68]], "Os_at_the_top": {"neighbours_A": {"Rh": [2.43, 2.43, 2.44, 2.44, 2.86, 2.86, 2.9, 2.9]}, "next_atom_beyond_those_A": 3.54, "Voronoi_volume_A3": 16.9, "Bader_charge_e": 0.29, "moment_muB": 1.07}, "top_over_its_two_ends_eV": {"r²SCAN": [2.53, 2.53]}, "top_over_the_lowest_form_eV": {"r²SCAN": 2.61}}], "lowest_route_in_any_direction": {"hops_in_a_repeat": 4, "repeat_A": 2.69, "highest_hop": 1, "migration_barrier_eV": {"r²SCAN": 2.61, "PBEsol": 2.79, "RPBE": 2.47}}}, {"defect": "Os as an interstitial, or on a site beside an interstitial Rh atom", "not_calculated": "The learned potential put this defect's forms, and any routes that it found, over 1 eV above another's."}], "at_the_interface": [{"defect": "Os on a site", "searched": {"PET-MAD": {"starts": 42, "forms": 26}, "r²SCAN": {"forms": 2}}, "forms": [{"form": "A", "Os": {"height_A": -0.95, "neighbours_A": {"O": [1.92]}, "next_atom_beyond_those_A": 2.57, "Voronoi_volume_A3": 12.3, "from_the_nearest_Rh_site_A": 0.08, "Bader_charge_e": 0.61}, "host_atoms_well_off_their_sites": 1, "over_the_lowest_form_eV": {"r²SCAN": 0.0}}], "lowest_form_over_the_lowest_state_of_Os_here_eV": {"r²SCAN": 0.0, "PBEsol": 0.12, "RPBE": 0.3}}, {"defect": "Os in place of Rh, with one Rh vacancy", "searched": {"PET-MAD": {"starts": 292, "forms": 334, "paths": 419}, "r²SCAN": {"forms": 32, "paths": 11, "further_tops_looked_at": 19}}, "forms": [{"form": "A", "Os": {"height_A": -1.01, "neighbours_A": {"O": [1.92]}, "next_atom_beyond_those_A": 2.55, "Voronoi_volume_A3": 12.2, "from_the_nearest_Rh_site_A": 0.15, "Bader_charge_e": 0.6}, "emptiest_Rh_site_before_it_was_emptied": {"height_A": 1.38, "neighbours_A": {"O": [1.97, 2.06, 2.07, 2.1]}, "next_atom_beyond_those_A": 2.46, "Voronoi_volume_A3": 12.4}, "nearest_atom_to_that_site_now_A": 1.67, "Os_to_that_A": 3.71, "host_atoms_well_off_their_sites": 1, "over_the_lowest_form_eV": {"r²SCAN": 0.0}}, {"form": "B", "Os": {"height_A": -1.01, "neighbours_A": {"O": [1.93]}, "next_atom_beyond_those_A": 2.54, "Voronoi_volume_A3": 12.2, "from_the_nearest_Rh_site_A": 0.13, "Bader_charge_e": 0.59}, "emptiest_Rh_site_before_it_was_emptied": {"height_A": 1.38, "neighbours_A": {"O": [1.97, 2.06, 2.07, 2.1]}, "next_atom_beyond_those_A": 2.46, "Voronoi_volume_A3": 12.4}, "nearest_atom_to_that_site_now_A": 1.66, "Os_to_that_A": 3.69, "over_the_lowest_form_eV": {"r²SCAN": 0.0}}, {"form": "C", "Os": {"height_A": -0.96, "neighbours_A": {"O": [1.93]}, "next_atom_beyond_those_A": 2.58, "Voronoi_volume_A3": 12.2, "from_the_nearest_Rh_site_A": 0.1, "Bader_charge_e": 0.62}, "emptiest_Rh_site_before_it_was_emptied": {"height_A": 1.38, "neighbours_A": {"O": [1.97, 2.06, 2.07, 2.1]}, "next_atom_beyond_those_A": 2.46, "Voronoi_volume_A3": 12.4}, "nearest_atom_to_that_site_now_A": 1.89, "Os_to_that_A": 3.43, "over_the_lowest_form_eV": {"r²SCAN": 0.05}}, {"form": "D", "Os": {"height_A": -0.79, "neighbours_A": {"O": [1.99, 2.08]}, "next_atom_beyond_those_A": 2.6, "Voronoi_volume_A3": 12.6, "from_the_nearest_Rh_site_A": 0.12, "Bader_charge_e": 0.74}, "emptiest_Rh_site_before_it_was_emptied": {"height_A": -1.0, "neighbours_A": {"O": [2.17]}, "next_atom_beyond_those_A": 2.61, "Voronoi_volume_A3": 13.4}, "nearest_atom_to_that_site_now_A": 2.28, "Os_to_that_A": 2.67, "over_the_lowest_form_eV": {"r²SCAN": 0.66}}, {"form": "E", "Os": {"height_A": -1.03, "neighbours_A": {"O": [2.01]}, "next_atom_beyond_those_A": 2.53, "Voronoi_volume_A3": 13.0, "from_the_nearest_Rh_site_A": 0.03, "Bader_charge_e": 0.58}, "emptiest_Rh_site_before_it_was_emptied": {"height_A": -0.73, "neighbours_A": {"O": [2.08, 2.11]}, "next_atom_beyond_those_A": 2.65, "Voronoi_volume_A3": 13.0}, "nearest_atom_to_that_site_now_A": 1.99, "Os_to_that_A": 2.69, "over_the_lowest_form_eV": {"r²SCAN": 1.48}}], "lowest_form_over_the_lowest_state_of_Os_here_eV": {"r²SCAN": 0.39, "PBEsol": 0.0, "RPBE": 0.0}, "main_hops": [{"hop": 1, "between_forms": ["one that isn't listed", "one that isn't listed"], "atoms_that_move_A": [["Os", 2.62], ["O", 0.82]], "Os_at_the_top": {"height_A": -0.98, "neighbours_A": {"O": [1.91]}, "next_atom_beyond_those_A": 2.33, "Voronoi_volume_A3": 15.5, "Bader_charge_e": 0.68, "moment_muB": 1.01}, "top_over_the_lowest_form_eV": {"r²SCAN": 2.73}}, {"hop": 2, "between_forms": ["E", "D"], "atoms_that_move_A": [["Os", 2.66]], "Os_at_the_top": {"height_A": -1.08, "neighbours_A": {"O": [1.92]}, "next_atom_beyond_those_A": 2.36, "Voronoi_volume_A3": 15.2, "Bader_charge_e": 0.64, "moment_muB": 0.59}, "top_over_its_two_ends_eV": {"r²SCAN": [1.33, 2.14]}, "top_over_the_lowest_form_eV": {"r²SCAN": 2.81}}], "lowest_route_along_[-101]": {"hops_in_a_repeat": 36, "repeat_A": {"[-101]": 6.72, "[1-21]": 6.98}, "highest_hop": 2, "migration_barrier_eV": {"r²SCAN": 2.81, "PBEsol": 3.42, "RPBE": 3.03}}, "lowest_route_along_[1-21]": {"hops_in_a_repeat": 36, "repeat_A": {"[-101]": 6.72, "[1-21]": 6.98}, "highest_hop": 2, "migration_barrier_eV": {"r²SCAN": 2.81, "PBEsol": 3.42, "RPBE": 3.03}}}, {"defect": "Os as an interstitial, or on a site beside an interstitial Rh atom", "searched": {"PET-MAD": {"starts": 324, "forms": 158, "paths": 711}, "r²SCAN": {"forms": 12, "paths": 4, "further_tops_looked_at": 9}}, "forms": [{"form": "A", "Os": {"height_A": -0.99, "neighbours_A": {"O": [1.97]}, "next_atom_beyond_those_A": 2.56, "Voronoi_volume_A3": 12.4, "from_the_nearest_Rh_site_A": 0.08, "Bader_charge_e": 0.56}, "Rh_atom_farthest_off_a_site": {"height_A": 1.03, "neighbours_A": {"O": [1.98, 2.02]}, "next_atom_beyond_those_A": 2.25, "Voronoi_volume_A3": 13.0, "from_the_nearest_Rh_site_A": 2.24}, "Os_to_that_A": 4.11, "host_atoms_well_off_their_sites": 2, "over_the_lowest_form_eV": {"r²SCAN": 0.0}}, {"form": "B", "Os": {"height_A": -3.07, "neighbours_A": {"Rh": [2.57, 2.63, 2.64, 2.65, 2.66, 2.66, 2.68, 2.68, 2.7, 2.7, 2.72, 2.74]}, "next_atom_beyond_those_A": 3.7, "Voronoi_volume_A3": 13.4, "from_the_nearest_Rh_site_A": 0.05, "Bader_charge_e": 0.21}, "Rh_atom_farthest_off_a_site": {"height_A": 1.02, "neighbours_A": {"O": [1.98, 2.02, 2.22], "Rh": [2.42]}, "next_atom_beyond_those_A": 2.54, "Voronoi_volume_A3": 12.9, "from_the_nearest_Rh_site_A": 2.25}, "Os_to_that_A": 4.62, "host_atoms_well_off_their_sites": 2, "over_the_lowest_form_eV": {"r²SCAN": 0.07}}, {"form": "C", "Os": {"height_A": -1.04, "neighbours_A": {"Rh": [2.48, 2.53, 2.57, 2.59, 2.59, 2.63, 2.67, 2.71, 2.75, 2.78]}, "next_atom_beyond_those_A": 3.3, "Voronoi_volume_A3": 14.7, "from_the_nearest_Rh_site_A": 0.19, "Bader_charge_e": 0.24}, "Rh_atom_farthest_off_a_site": {"height_A": 0.96, "neighbours_A": {"O": [1.99, 2.02, 2.19]}, "next_atom_beyond_those_A": 2.46, "Voronoi_volume_A3": 13.0, "from_the_nearest_Rh_site_A": 2.26}, "Os_to_that_A": 2.48, "host_atoms_well_off_their_sites": 2, "over_the_lowest_form_eV": {"r²SCAN": 0.48}}, {"form": "D", "Os": {"height_A": -1.09, "neighbours_A": {"Rh": [2.42, 2.55, 2.57, 2.58, 2.61, 2.62, 2.62, 2.71, 2.73, 2.76]}, "next_atom_beyond_those_A": 3.23, "Voronoi_volume_A3": 14.2, "from_the_nearest_Rh_site_A": 0.27, "Bader_charge_e": 0.26}, "Rh_atom_farthest_off_a_site": {"height_A": 0.96, "neighbours_A": {"O": [1.98, 2.09]}, "next_atom_beyond_those_A": 2.35, "Voronoi_volume_A3": 12.8, "from_the_nearest_Rh_site_A": 2.28}, "Os_to_that_A": 2.42, "host_atoms_well_off_their_sites": 3, "over_the_lowest_form_eV": {"r²SCAN": 0.81}}], "lowest_form_over_the_lowest_state_of_Os_here_eV": {"r²SCAN": 1.01, "PBEsol": 1.4, "RPBE": 1.63}, "main_hops": [{"hop": 1, "between_forms": ["D", "C"], "atoms_that_move_A": [["Os", 2.58], ["Rh", 2.44], ["Rh", 2.25], ["O", 0.83]], "Os_at_the_top": {"height_A": -1.15, "neighbours_A": {"Rh": [2.28, 2.33, 2.35, 2.38, 2.59, 2.62, 2.86]}, "next_atom_beyond_those_A": 3.16, "Voronoi_volume_A3": 14.2, "Bader_charge_e": 0.33}, "top_over_its_two_ends_eV": {"r²SCAN": [1.63, 1.96]}, "top_over_the_lowest_form_eV": {"r²SCAN": 2.43}}], "lowest_route_along_[-101]": {"hops_in_a_repeat": 9, "repeat_A": {"[-101]": 2.69, "[1-21]": 9.31}, "highest_hop": 1, "migration_barrier_eV": {"r²SCAN": 2.43, "PBEsol": 2.67, "RPBE": 2.13}}, "lowest_route_along_[1-21]": {"hops_in_a_repeat": 9, "repeat_A": {"[-101]": 2.69, "[1-21]": 9.31}, "highest_hop": 1, "migration_barrier_eV": {"r²SCAN": 2.43, "PBEsol": 2.67, "RPBE": 2.13}}}], "result": {"in the perfect crystal": {"carried_in_r²SCAN_by": "Os in place of Rh, with one Rh vacancy", "activation_energy_eV": {"r²SCAN": 4.39, "PBEsol": 4.81, "RPBE": 4.14}}, "along [-101]": {"carried_in_r²SCAN_by": "Os in place of Rh, with one Rh vacancy", "activation_energy_eV": {"r²SCAN": 3.19, "PBEsol": 3.42, "RPBE": 3.03}}, "along [1-21]": {"carried_in_r²SCAN_by": "Os in place of Rh, with one Rh vacancy", "activation_energy_eV": {"r²SCAN": 3.19, "PBEsol": 3.42, "RPBE": 3.03}}, "segregation_energy_eV_negative_if_bound": {"r²SCAN": -0.37, "PBEsol": -0.44, "RPBE": -0.67}, "easiest_top_over_the_lowest_state_in_the_perfect_crystal_eV": {"r²SCAN": 2.83, "PBEsol": 2.99, "RPBE": 2.36}, "easiest_direction_less_the_perfect_crystal_eV": {"r²SCAN": -1.19, "PBEsol": -1.39, "RPBE": -1.11}, "agreement": "The methods agree on the sign. In r²SCAN, PBEsol and RPBE the activation energy is lower along the interface. They span 0.28 eV, or 20% of the largest.", "with_the_segregation_energy_counted": {"about": "That difference plus the segregation energy is the change in the activation energy of the flux of Os, while it's dilute and in equilibrium with the perfect crystal. A strongly bound one soon fills its sites, and then gains less.", "easiest_direction_less_the_perfect_crystal_eV": {"r²SCAN": -1.56, "PBEsol": -1.83, "RPBE": -1.79}, "agreement": "The methods agree on the sign. In r²SCAN, PBEsol and RPBE that flux has a lower activation energy along the interface. They span 0.27 eV, or 15% of the largest."}, "second_code": "On the same structures and the relaxations' k-points, r²SCAN gives the easiest route a migration barrier of 2.81 eV in our DFT code and 2.82 eV in VASP, 0% apart.", "log10_rates": {"about": "The common logarithm of (kT/h) exp(−E/kT), per second, with that activation energy as E. The prefactor is assumed, and entropies and correlation are left out, so it may be off by a few powers of ten.", "at_100_C": {"easiest direction": {"r²SCAN": -30.2, "PBEsol": -33.3, "RPBE": -28.0, "spread": 5.3}, "perfect crystal": {"r²SCAN": -46.4, "PBEsol": -52.1, "RPBE": -43.0, "spread": 9.1}}, "at_400_C": {"easiest direction": {"r²SCAN": -10.7, "PBEsol": -12.5, "RPBE": -9.5, "spread": 3.0}, "perfect crystal": {"r²SCAN": -19.7, "PBEsol": -22.9, "RPBE": -17.8, "spread": 5.1}}}}, "structures": {"of": "Os in place of Rh, with one Rh vacancy, at the interface, relaxed in r²SCAN", "cell_A": [[9.4058, 2.3273, 0.0], [-6.7184, 6.982, 0.0], [1.2485, 0.1723, 25.9086]], "interface_at_z_A": 12.95, "symbols": "Si Si Si Si O O O O O O O O Rh Rh Rh Rh Rh Rh Rh Rh Rh Rh Rh Rh Rh O O O O O O O O Si Si Si Si O O O O O O O O Si Si Si Si O O O O O O O O Si Si Si Si O O O O O O O O Si Si Si Si O O O O O O O O Rh Rh Rh Rh Rh Rh Rh Rh Rh Rh Rh Rh Rh Rh Rh Rh Rh Rh Rh Rh Rh Rh Rh Rh Rh Rh Rh Rh Rh Rh Rh Rh Rh Rh Rh Rh Rh Rh Rh Rh Rh Rh Rh Rh Rh Rh Rh Rh Rh Rh Rh Rh Rh Rh Rh Rh Rh Rh Rh Rh Rh Rh Rh Rh Rh Rh Rh Rh Rh Rh Rh Rh Rh Rh Rh Rh Rh Os", "lowest_form_A": [[6.76, 2.8, 22.11], [3.54, 5.82, 22.06], [2.09, 1.31, 22.21], [-1.37, 5.14, 22.06], [6.55, 1.61, 23.21], [3.37, 4.38, 22.75], [-4.51, 6.91, 23.08], [-1.42, 3.8, 22.94], [-1.53, 6.42, 23.09], [1.36, 2.38, 23.24], [3.61, 6.9, 23.31], [6.4, 4.16, 22.87], [-2.98, 6.44, 24.56], [2.43, 1.87, 24.94], [1.06, 4.14, 24.84], [-0.33, 6.39, 24.82], [5.12, 1.81, 24.82], [3.71, 4.15, 24.73], [2.33, 6.46, 24.86], [1.05, 8.77, 24.84], [6.4, 4.16, 24.82], [5.03, 6.44, 24.83], [3.72, 8.83, 24.82], [-0.25, 1.8, 24.83], [-1.66, 4.07, 24.86], [5.22, 1.04, 13.63], [1.17, 3.92, 13.78], [9.26, 1.76, 14.0], [5.44, 5.92, 13.6], [0.79, 6.47, 13.82], [3.94, 3.21, 13.56], [-4.09, 6.15, 14.1], [8.07, 4.15, 13.99], [1.24, 5.23, 14.77], [4.57, 2.15, 14.67], [-3.66, 4.74, 14.77], [8.97, 3.11, 14.84], [5.69, 2.94, 15.52], [2.71, 5.61, 15.31], [0.92, 1.54, 15.33], [-2.11, 4.86, 15.26], [0.33, 5.01, 16.07], [3.5, 1.51, 15.68], [5.0, 6.52, 16.09], [8.21, 2.63, 16.19], [6.71, 2.57, 16.74], [3.56, 6.02, 16.62], [2.08, 1.42, 16.44], [-1.18, 4.74, 16.58], [-0.4, 8.08, 17.24], [3.62, 4.72, 17.55], [-4.82, 7.02, 17.26], [-1.28, 3.26, 17.23], [-1.52, 5.81, 17.75], [2.0, 2.63, 17.51], [2.99, 7.24, 17.53], [6.57, 3.6, 17.96], [-0.94, 7.16, 18.44], [2.64, 3.79, 18.44], [3.72, 8.46, 18.31], [7.34, 4.92, 18.48], [-2.14, 7.86, 19.26], [1.43, 4.62, 19.11], [9.26, 2.3, 19.04], [6.22, 5.93, 19.0], [0.29, 6.91, 19.46], [3.53, 3.23, 19.65], [4.72, 7.97, 19.48], [-1.05, 2.28, 19.7], [1.06, 5.72, 20.23], [4.37, 2.06, 20.36], [5.69, 6.89, 20.17], [9.11, 3.3, 20.3], [5.81, 2.6, 20.82], [2.36, 6.25, 21.02], [1.17, 1.29, 20.88], [-2.5, 5.3, 20.92], [0.08, 5.13, 21.35], [3.58, 1.6, 21.69], [4.91, 5.99, 21.24], [8.27, 2.7, 21.54], [-2.91, 5.53, 1.05], [2.52, 0.88, 1.05], [1.17, 3.22, 1.12], [-0.21, 5.53, 1.04], [-1.54, 7.85, 1.12], [3.83, 3.21, 1.04], [2.49, 5.53, 1.12], [1.16, 7.88, 1.05], [6.53, 3.22, 1.04], [5.15, 5.54, 1.05], [3.85, 7.87, 1.06], [-0.18, 0.86, 1.11], [-1.55, 3.21, 1.11], [-1.54, 4.74, 3.29], [-2.86, 7.07, 3.29], [2.51, 2.42, 3.26], [1.16, 4.76, 3.28], [-0.19, 7.07, 3.27], [5.2, 2.42, 3.28], [3.85, 4.75, 3.27], [2.5, 7.07, 3.3], [7.87, 2.42, 3.26], [6.54, 4.75, 3.28], [-4.22, 4.76, 3.24], [-5.56, 7.08, 3.27], [-0.18, 2.42, 3.27], [-0.18, 3.99, 5.47], [-1.52, 6.31, 5.48], [3.85, 1.66, 5.48], [2.51, 3.98, 5.47], [1.18, 6.32, 5.48], [6.54, 1.66, 5.48], [5.2, 3.98, 5.47], [3.85, 6.31, 5.48], [2.51, 8.64, 5.48], [7.89, 3.98, 5.47], [-2.87, 3.98, 5.47], [-4.2, 6.31, 5.48], [1.17, 1.65, 5.47], [1.17, 3.21, 7.65], [-0.16, 5.55, 7.66], [-1.52, 7.87, 7.68], [3.86, 3.22, 7.69], [2.52, 5.54, 7.7], [1.18, 7.88, 7.68], [6.55, 3.22, 7.69], [5.21, 5.56, 7.65], [3.87, 7.88, 7.68], [-0.17, 0.9, 7.66], [-1.5, 3.22, 7.68], [-2.84, 5.54, 7.67], [2.52, 0.89, 7.69], [2.54, 2.44, 9.88], [1.21, 4.78, 9.91], [-0.13, 7.09, 9.86], [5.22, 2.46, 9.84], [3.86, 4.76, 9.89], [2.55, 7.09, 9.92], [7.9, 2.44, 9.91], [6.54, 4.76, 9.88], [5.21, 7.11, 9.84], [-5.54, 7.09, 9.9], [-0.17, 2.44, 9.85], [-1.51, 4.77, 9.91], [-2.86, 7.11, 9.9], [3.84, 1.64, 12.01], [2.45, 4.09, 12.16], [6.55, 1.67, 12.02], [5.24, 4.01, 12.01], [3.88, 6.36, 12.08], [2.51, 8.65, 12.06], [7.9, 4.01, 12.04], [-2.81, 4.0, 11.98], [-4.2, 6.34, 12.12], [1.18, 1.68, 11.98], [-0.16, 4.04, 12.05], [-1.5, 6.3, 12.01], [1.17, 6.38, 11.94]], "top_of_the_easiest_route_A": [[6.76, 2.8, 22.11], [3.54, 5.82, 22.06], [2.09, 1.31, 22.21], [-1.37, 5.14, 22.06], [6.55, 1.61, 23.21], [3.37, 4.38, 22.75], [-4.51, 6.91, 23.08], [-1.42, 3.8, 22.94], [-1.53, 6.42, 23.09], [1.36, 2.38, 23.24], [3.61, 6.9, 23.31], [6.4, 4.16, 22.87], [-2.98, 6.44, 24.56], [2.43, 1.87, 24.94], [1.06, 4.14, 24.84], [-0.33, 6.39, 24.82], [5.12, 1.81, 24.82], [3.71, 4.15, 24.73], [2.33, 6.46, 24.86], [1.05, 8.77, 24.84], [6.4, 4.16, 24.82], [5.03, 6.44, 24.83], [3.72, 8.83, 24.82], [-0.25, 1.8, 24.83], [-1.66, 4.07, 24.86], [5.02, 1.43, 13.76], [1.01, 4.16, 13.74], [9.81, 2.5, 13.76], [5.47, 5.92, 13.61], [0.36, 6.68, 14.16], [3.84, 3.72, 13.79], [-3.71, 6.15, 14.25], [7.88, 4.29, 13.97], [1.12, 5.37, 14.8], [4.37, 2.56, 14.79], [-3.61, 4.61, 14.81], [8.91, 3.38, 14.8], [5.54, 3.13, 15.73], [2.6, 5.87, 15.23], [0.62, 1.88, 15.65], [-2.0, 4.68, 15.33], [0.42, 4.96, 16.22], [3.24, 1.82, 15.67], [4.99, 6.47, 16.11], [8.09, 2.47, 15.88], [6.7, 2.54, 16.68], [3.48, 6.06, 16.57], [1.9, 1.57, 16.56], [-1.07, 4.67, 16.72], [-0.44, 8.04, 17.16], [3.47, 4.68, 17.4], [-4.89, 7.05, 17.17], [-1.23, 3.22, 17.36], [-1.53, 5.81, 17.78], [1.92, 2.57, 17.81], [3.0, 7.25, 17.54], [6.76, 3.47, 17.99], [-0.97, 7.2, 18.43], [2.61, 3.84, 18.5], [3.75, 8.48, 18.28], [7.36, 4.85, 18.56], [-2.17, 7.96, 19.21], [1.43, 4.72, 19.14], [9.29, 2.31, 19.04], [6.17, 5.83, 19.0], [0.25, 6.98, 19.48], [3.61, 3.38, 19.67], [4.8, 7.98, 19.39], [-1.06, 2.27, 19.81], [1.04, 5.81, 20.26], [4.37, 2.13, 20.34], [5.7, 6.87, 20.14], [9.12, 3.27, 20.33], [5.83, 2.6, 20.81], [2.36, 6.31, 21.05], [1.18, 1.27, 20.88], [-2.47, 5.26, 20.87], [0.08, 5.18, 21.37], [3.57, 1.62, 21.65], [4.89, 6.02, 21.23], [8.28, 2.64, 21.56], [-2.92, 5.52, 1.06], [2.51, 0.87, 1.05], [1.16, 3.21, 1.12], [-0.21, 5.52, 1.03], [-1.54, 7.84, 1.12], [3.83, 3.2, 1.04], [2.48, 5.52, 1.11], [1.16, 7.87, 1.05], [6.52, 3.21, 1.04], [5.15, 5.53, 1.05], [3.85, 7.86, 1.06], [-0.19, 0.86, 1.11], [-1.56, 3.2, 1.11], [-1.54, 4.73, 3.28], [-2.87, 7.06, 3.29], [2.49, 2.41, 3.26], [1.14, 4.74, 3.27], [-0.2, 7.06, 3.26], [5.18, 2.4, 3.28], [3.83, 4.73, 3.25], [2.49, 7.06, 3.29], [7.86, 2.4, 3.25], [6.52, 4.72, 3.27], [-4.23, 4.75, 3.24], [-5.57, 7.06, 3.26], [-0.2, 2.41, 3.28], [-0.2, 3.95, 5.49], [-1.53, 6.28, 5.48], [3.83, 1.63, 5.48], [2.49, 3.96, 5.46], [1.15, 6.29, 5.46], [6.52, 1.63, 5.46], [5.18, 3.95, 5.46], [3.84, 6.29, 5.46], [2.49, 8.62, 5.47], [7.87, 3.95, 5.47], [-2.88, 3.95, 5.45], [-4.23, 6.28, 5.47], [1.15, 1.63, 5.48], [1.16, 3.19, 7.7], [-0.18, 5.53, 7.65], [-1.55, 7.85, 7.68], [3.83, 3.19, 7.65], [2.47, 5.51, 7.66], [1.15, 7.85, 7.67], [6.52, 3.18, 7.68], [5.2, 5.51, 7.61], [3.83, 7.84, 7.68], [-0.18, 0.86, 7.67], [-1.52, 3.17, 7.66], [-2.88, 5.5, 7.64], [2.49, 0.86, 7.69], [2.49, 2.46, 9.99], [1.16, 4.77, 9.91], [-0.2, 7.1, 9.84], [5.14, 2.5, 9.9], [3.84, 4.85, 9.77], [2.47, 7.07, 9.95], [7.85, 2.41, 9.91], [6.54, 4.73, 9.82], [5.2, 7.06, 9.81], [-5.55, 7.06, 9.88], [-0.17, 2.41, 9.9], [-1.5, 4.69, 9.84], [-2.88, 7.0, 9.8], [3.83, 1.34, 12.0], [1.08, 6.48, 12.12], [6.45, 1.77, 12.02], [3.86, 6.24, 12.02], [2.5, 8.61, 12.05], [7.84, 4.0, 12.01], [-2.84, 3.9, 11.92], [-4.21, 6.19, 12.08], [1.17, 1.55, 12.07], [-0.08, 3.96, 12.06], [-1.52, 6.16, 11.91], [-1.68, 6.52, 14.35], [3.81, 3.7, 11.87]]}, "notes_on_the_results": {"doubts": ["For Os as an interstitial, or on a site beside an interstitial Rh atom, at the interface: at its highest point in either direction the two sides have sheared by 0.5 Å, which one defect couldn't do to a wide interface, so that barrier may depend on the cell's width.", "For Os as an interstitial, or on a site beside an interstitial Rh atom, at the interface: its highest hop along [-101] moves 4 atoms at once, by 8.1 Å in all, in a cell only 9.7 Å wide, so its barrier may depend on that width.", "For Os as an interstitial, or on a site beside an interstitial Rh atom, at the interface: its highest hop along [1-21] moves 4 atoms at once, by 8.1 Å in all, in a cell only 9.7 Å wide, so its barrier may depend on that width.", "For Os in place of Rh, with one Rh vacancy, in the perfect crystal: the final single point at its highest point in any direction is magnetic, which lowers it by 0.06 eV in r²SCAN, and it wasn't relaxed in that state."]}, "run_times": ["search for forms and paths on the learned potential PET-MAD, 20 runs (107 to 161 atoms): 2 to 4,082 s each on 8 vCPUs (AMD EPYC, Intel Xeon).", "search for forms and paths on the learned potential PET-MAD, 2 runs (159 to 161 atoms): 7,586 to 9,105 s each on 16 vCPUs (AMD EPYC, Intel Xeon).", "force constants on the learned potential PET-MAD, from which DFT's optimiser starts, 19 runs (159 to 161 atoms): 50 to 308 s each on 8 vCPUs (AMD EPYC, Intel Xeon).", "r²SCAN relaxations of forms, paths and saddles in our DFT code, 25 runs (159 to 161 atoms): 25 to 411 s each on one H100.", "r²SCAN single point, with a search for lower electronic states, in our DFT code, 20 runs (107 to 161 atoms): 42 to 90 s each on one H100.", "PBEsol stresses of the perfect crystal, for its lattice, in our DFT code (1 atoms): 6 s on 16 vCPUs (AMD EPYC).", "PBEsol single point, with a search for lower electronic states, in our DFT code, 12 runs (107 to 161 atoms): 22 to 36 s each on one H100.", "RPBE stresses of the perfect crystal, for its lattice, in our DFT code (1 atoms): 5 s on 16 vCPUs (AMD EPYC).", "RPBE single point, with a search for lower electronic states, in our DFT code, 11 runs (107 to 161 atoms): 24 to 36 s each on one H100.", "RPBE single point, with a search for lower electronic states, in our DFT code (160 atoms): 27 s on one H200.", "r²SCAN relaxations of forms, paths and saddles in our DFT code, 7 runs (107 to 108 atoms): 322 to 1,110 s each on 8 vCPUs (AMD EPYC 9755).", "r²SCAN single point, with a search for lower electronic states, in our DFT code (108 atoms): 37 s on one H200."]}